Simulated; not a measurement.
{"formula": "LiCoO2", "space_group": "R-3m", "property": "the optical frequencies, with the atoms that move in each", "method": {"name": "lattice dynamics at Γ, starting from the crystal as relaxed in BEEF-vdW", "program": "VASP 6.6.1", "run_in": "BEEF-vdW", "as_run": ["VASP calculated the vibrations at Γ from displacements in BEEF-vdW, for the relaxed crystal."], "in_general": "The harmonic frequencies at the zone centre of the primitive cell are calculated in the ground state's own method and magnetic order, for a metal or an insulator. They leave out the longitudinal shift, anharmonicity and the rest of the zone, so they can't show that a crystal is stable. Against 15 or more crystals' measurements, r²SCAN's and HSE06's highest frequency was typically 2 or 3% off, more if soft. Our DFT code gives the force constants, or VASP the forces on displaced atoms, from which our own scripts take them. The scripts impose the crystal's symmetry and the acoustic sum rule, and find the modes."}, "notes": ["VASP calculated the vibrations at Γ from displacements in BEEF-vdW, for the relaxed crystal."], "structure": {"cell": {"a": 2.86, "c": 14.069}, "sites": [["Li", "3a", 0, 0, 0], ["Co", "3b", 0, 0, 0.5], ["O", "6c", 0, 0, 0.2398]], "relaxed_in": "BEEF-vdW", "starting_structure": "a measured one from the Crystallography Open Database"}, "values": {"lowest_optical_vibration_at_Γ_in_cm⁻¹": 225, "highest_vibration_at_Γ_without_the_longitudinal_shift_in_cm⁻¹": 565}, "notes_on_the_results": {"notes": ["Optical vibrations at Γ in cm⁻¹, each with the element that has the largest share of its kinetic energy: 225 (×2, 93% Li), 372 (83% Li), 440 (×2, 100% O), 498 (×2, 66% O), 526 (51% O), 565 (100% O). In a polar crystal these are the transverse frequencies.", "Each element's frequency in cm⁻¹, if one of its atoms moved in every primitive cell, all in step, with the other atoms held, as a root mean square over sites and directions: Li 281, Co 309 and O 446. That leaves out the forces between an atom and its own copies, the nearest 2.9 Å away, so an atom that moved alone could be far faster. The root mean square of all the frequencies at Γ, with the three acoustic ones as zero, is 378 cm⁻¹."]}, "run_times": {"this_calculation": ["VASP, BEEF-vdW forces in one displaced cell for Γ phonons, 6 runs (4 atoms, 864 k-points): 51 to 71 s each on 16 vCPUs, summing to 6.6 min."]}}